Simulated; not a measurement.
{"formula": "Ba3Cr2ZrO9", "space_group": "C2", "property": "Bader charges", "method": {"name": "r²SCAN+U (U = 1 eV on Cr), with Bader's analysis of the density", "program": "our DFT code", "known_error": "In our tests on over 100 crystals, our DFT code's and VASP's mean charges of an element differed by 0.01 e in the median, and by about 0.3 e at most, in perchlorates, where our DFT code's match a calculation with all the electrons."}, "notes": ["Sites are numbered by element in the order of the structure's list, and are given only where an element's atoms differ by 0.05 e or more.", "A Bader charge is not an oxidation state: in a salt it's usually smaller, and in an alloy it also counts how the atoms share the space.", "Our own script averages the atoms' charges, and gives any maximum of the density on a bond between two like atoms of a non-metal or metalloid to those atoms.", "The remaining notes are on the crystal's structure and ground state.", "r²SCAN+U can choose the wrong magnetic order, or give one to a crystal that really has none.", "With a U, an order of the d orbitals can distort a crystal far more than it really does."], "structure": {"cell": {"a": 9.778, "b": 5.708, "c": 6.96, "beta": 90.84}, "sites": [["Ba", "2a", 0, 0, 0], ["Ba", "4c", 0.1672, 0.4998, 0.6738], ["Cr", "4c", 0.1652, 0.4937, 0.1616], ["Zr", "2b", 0, 0.9998, 0.5], ["O", "2a", 0, 0.5063, 0], ["O", "4c", 0.0844, 0.2565, 0.3252], ["O", "4c", 0.0855, 0.7391, 0.3239], ["O", "4c", 0.177, 0.0025, 0.676], ["O", "4c", 0.2454, 0.2657, 0.0071]], "relaxed_in": "r²SCAN+U (U = 1 eV on Cr)", "starting_structure": "a calculated one from the Alexandria database"}, "values": {"mean_charges_e": {"Ba": 1.57, "Cr": 2.07, "Zr": 2.59, "O": -1.27}, "charges_of_unlike_sites_e": {"O1": -1.21, "O2": -1.31, "O3": -1.31, "O4": -1.28, "O5": -1.22}, "mean_basin_volumes_Å3": {"Ba": 20.4, "Cr": 7.0, "Zr": 9.8, "O": 12.1}}, "ground_state": {"method": "r²SCAN+U", "program": "our DFT code", "energy_above_hull_meV_per_atom": 67, "magnetic_order": "antiferromagnetic"}, "notes_on_the_results": {"notes": ["The remaining notes are on the crystal's structure and ground state.", "The crystal's relaxation began in space group P-3m1 with 15 atoms in the primitive cell, and didn't keep that symmetry.", "In our tests on oxides of tetravalent or pentavalent Cr, so narrow a gap in r²SCAN with a U was typically a quarter of HSE06's. So it may be several times too narrow, though the only one that we could set against measurement was too wide."]}, "run_times": {"this_property": ["Our DFT code, r²SCAN+U single point with Bader charges (30 atoms, 128 k-points, spin-polarised): 69 s on 16 vCPUs (AMD EPYC)."]}}